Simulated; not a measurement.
{"material": "amorphous SiO₂/largely crystalline HfO₂ with an oxide layer of 50% Ca and 50% La, at 3.6×10¹⁴ cations/cm²", "family": "thinner and thicker dipole layers between amorphous silica and largely crystalline hafnia", "design": {"dopant": "Ca", "codopant": "La", "share": 50, "cations": 4}, "added_cations_1e14_per_cm2": {"Ca": 1.81, "La": 1.81}, "method": "Learned potentials made this structure. NEP89 quenched the two films, and PET-MAD relaxed them, and then, with every mass set to 25 u, melted the middle of the stack at 5000 K, held it at 3200 K for 4.5 ps, cooled it to 1400 K in 9 ps and then to 100 K, and relaxed it. r²SCAN at 500 eV (PAW, Γ point, dipole correction) then relaxed it for up to 12 steps, towards 0.12 eV/Å. Atoms tagged 0 stayed where the potentials put them, and those tagged 2 moved as one body. The undoped stacks' and crystalline oxides' values were calculated beforehand in the DFT code, with the same PAW files. A threshold shift is the vacuum step of a blank, which is the same stack with a layer of HfO₂, less this stack's. The blank's layer has as many cations as this one. What HSE06 adds to the blank is taken from a blank with eight. No cell was tested for whether bonds still join the silica to the hafnia.", "check_against_measurements": "At this dose the method failed its check. With La, Al and Y, mean shifts from the blank were 0.165 V off, where predicting no shift gives 0.166, though the three came out in the measured order. From the stack with no layer, which wasn't the check's zero, they were 0.05 V off. The measured values were interpolated or scaled from other doses, and the other elements and quantities are unchecked at this one. No measured shift was compared for Ca. Measured with La alone, in other stacks: −55 mV for each 10¹⁴/cm² (Suarez-Segovia et al., IEEE Electron Device Letters), and −0.35 V from a cap of unknown dose (Sato et al., VLSI Symposium 2008).", "limits": "There is no silicon channel, gate metal or fixed charge, and the layer was put at the interface by hand. The potentials have no explicit long-range electrostatics. PET-MAD's energies favour large dipoles more than r²SCAN's do, so it probably exaggerates differences between layers. The slab's free faces can set its gap. The melt's height is fixed by an assumed volume for each oxide, which the added thickness mostly repeats.", "note": "This is one small glass. Its step scatters from glass to glass by 0.6 to 1.2 V, depending on the layer, so only the mean of many is a prediction. A state's shares are as the DFT code divides it among the atoms, and another division would give other shares.", "zero_of_the_shifts": "The blank only adds HfO₂ to HfO₂, which should shift nothing, yet its vacuum step lies 0.21 ± 0.05 V from that of the stack with no layer, for an unknown cause. So the zero of these shifts is unsure by about that much, and those from the blank were mostly more negative than the measured ones.", "threshold_shift_of_all_cells_V": {"mean": -0.35, "standard_error": 0.078, "cells": 127, "mean_from_the_stack_with_no_layer": -0.136}, "r2SCAN": {"vacuum_step_hafnia_less_silica_eV": -0.699, "slab_gap_eV": 4.339, "highest_filled_state_shares": {"O": 0.95, "Si": 0.0, "Hf": 0.05, "Ca": 0.0, "La": 0.0}, "lowest_empty_state_shares": {"O": 0.44, "Si": 0.01, "Hf": 0.51, "Ca": 0.01, "La": 0.04}, "threshold_shift_V": 0.374, "largest_force_left_eV_per_angstrom": 0.21, "dopants": {"Ca": {"effective_coordination_number": 3.26, "oxygen_bond_angstrom": 2.274, "share_of_its_oxygens_on_Si": 1.0, "share_of_its_oxygens_on_Hf": 0.12}, "La": {"effective_coordination_number": 4.61, "oxygen_bond_angstrom": 2.425, "share_of_its_oxygens_on_Si": 0.73, "share_of_its_oxygens_on_Hf": 0.64}}, "Si_O_Si_bridges": 40, "oxygens_on_one_Si": 16, "O_O_bonds": 0}, "structure_from_the_learned_potentials": {"cell_angstrom": [10.5, 10.5, 28.0], "elements": "O Si O O O O Si O O O Si O O O Si O O Si O Si O Si O O O Si O Si Si O Si Si O O O O Si O O O O O Si O O O O O Si Si Si Si O O O O O O O O Si O O Si Si Si O O Si O Si O Hf O O O Hf Hf Hf O O O Hf Hf O O O Hf Hf O O Hf O O O O Hf O O Hf Hf Hf O O O O O O Hf O Hf O O O O O Hf O Hf Hf O Hf O Hf O O O O O O Hf O Hf O O O O O Hf Hf O O O O Ca La O O O Ca O La O", "tags": "101011110110010110111010100010111101110000100001001010100100000101101100222222211122122112121111122112221122211121212121212121212211221212111211111111111", "positions_angstrom": [[7.879, 2.404, 13.835], [9.276, 6.598, 8.855], [1.412, 10.452, 10.547], [2.996, 5.014, 5.138], [8.461, 3.481, 10.312], [9.907, 8.772, 11.991], [1.164, 7.544, 15.589], [0.479, 1.07, 12.887], [1.563, 6.036, 6.869], [0.262, 4.902, 10.886], [1.254, 1.669, 14.232], [9.256, 2.443, 7.422], [2.486, 1.594, 8.862], [5.685, 0.918, 13.47], [8.118, 1.306, 7.311], [9.474, 1.092, 10.544], [3.109, 7.116, 10.583], [5.619, 5.34, 8.409], [3.919, 0.602, 11.15], [2.934, 0.43, 9.943], [1.319, 5.96, 15.061], [3.418, 9.474, 7.392], [3.89, 5.232, 12.239], [8.483, 7.932, 8.336], [5.804, 3.542, 12.743], [4.455, 5.193, 5.841], [5.246, 6.572, 5.478], [1.819, 4.564, 6.205], [6.567, 2.141, 12.906], [4.248, 5.209, 7.498], [5.174, 4.965, 13.161], [1.274, 3.862, 10.154], [0.434, 8.28, 14.33], [2.722, 4.508, 10.032], [0.328, 7.123, 8.801], [8.447, 7.439, 13.824], [0.451, 1.113, 11.271], [5.178, 5.377, 9.951], [0.644, 3.569, 8.709], [4.739, 2.2, 7.555], [10.146, 8.079, 6.427], [4.772, 8.794, 6.816], [9.552, 8.679, 13.521], [6.522, 4.073, 7.89], [7.016, 1.912, 6.277], [3.622, 9.763, 8.994], [6.17, 6.789, 7.936], [6.997, 1.536, 11.374], [5.922, 2.996, 6.799], [5.887, 7.631, 6.563], [8.074, 1.884, 10.184], [8.675, 8.676, 6.911], [1.914, 3.18, 14.217], [8.685, 10.321, 6.96], [1.222, 2.505, 11.002], [0.257, 4.085, 6.102], [2.465, 3.141, 6.726], [10.5, 7.448, 16.744], [2.119, 8.528, 7.245], [7.323, 1.287, 8.726], [10.026, 3.853, 7.556], [3.101, 0.407, 6.659], [5.366, 3.873, 5.539], [6.808, 7.226, 14.065], [0.922, 7.451, 7.308], [9.135, 4.787, 11.111], [8.901, 4.791, 12.676], [9.201, 5.213, 7.956], [3.701, 5.655, 10.672], [8.688, 6.165, 10.299], [3.167, 1.871, 7.407], [7.318, 8.254, 6.073], [9.69, 2.382, 21.333], [8.335, 9.386, 22.793], [3.084, 5.882, 22.803], [8.334, 5.881, 22.794], [9.703, 5.881, 21.326], [7.033, 4.129, 22.432], [9.702, 9.383, 21.324], [5.207, 7.61, 17.232], [4.62, 4.978, 14.708], [6.519, 1.068, 16.086], [1.788, 7.631, 22.433], [7.04, 7.632, 22.424], [1.79, 6.272, 18.798], [8.276, 0.646, 20.843], [5.885, 2.384, 22.861], [2.87, 0.313, 18.773], [6.267, 7.88, 18.908], [3.026, 4.124, 20.852], [5.918, 8.555, 13.963], [1.78, 0.634, 22.44], [2.548, 8.194, 16.125], [3.433, 5.847, 16.93], [4.123, 0.58, 17.258], [4.25, 3.686, 16.925], [2.702, 4.506, 15.478], [0.632, 2.382, 22.862], [5.555, 4.13, 21.048], [3.063, 4.385, 18.602], [0.075, 2.473, 17.33], [4.45, 5.882, 21.33], [0.307, 4.129, 21.05], [5.895, 5.887, 22.853], [9.576, 5.914, 19.212], [9.478, 2.572, 19.115], [3.039, 7.634, 20.848], [5.554, 0.636, 21.048], [4.438, 2.383, 21.339], [10.442, 1.944, 15.246], [5.519, 2.141, 17.542], [4.429, 5.881, 19.186], [5.896, 9.38, 22.854], [4.447, 9.091, 19.229], [5.565, 7.634, 21.036], [6.867, 1.842, 18.908], [7.033, 0.635, 22.432], [1.665, 3.822, 17.158], [4.45, 9.384, 21.332], [8.339, 1.03, 15.206], [3.076, 2.385, 22.821], [3.255, 7.559, 18.147], [8.277, 4.123, 20.844], [8.254, 4.388, 18.619], [0.643, 5.886, 22.857], [9.164, 0.927, 17.058], [3.084, 9.385, 22.804], [4.024, 2.466, 19.171], [0.306, 0.636, 21.049], [3.025, 0.646, 20.854], [5.57, 5.548, 16.782], [7.039, 6.108, 18.35], [1.782, 4.129, 22.439], [8.327, 2.384, 22.812], [1.864, 9.005, 18.617], [0.317, 7.633, 21.04], [6.705, 3.902, 17.298], [8.29, 7.634, 20.839], [8.294, 0.454, 18.774], [0.19, 7.601, 18.713], [9.69, 9.345, 19.255], [0.642, 9.379, 22.856], [2.392, 0.647, 14.707], [7.179, 9.429, 18.315], [1.169, 8.092, 10.872], [4.398, 10.152, 15.172], [1.363, 1.351, 18.274], [8.798, 9.937, 14.227], [6.258, 6.157, 12.949], [5.629, 9.99, 11.782], [9.347, 4.134, 16.932], [9.287, 5.226, 14.814], [6.94, 6.269, 15.415]]}, "structure_after_r2SCAN": {"cell_angstrom": [10.5, 10.5, 28.0], "elements": "O Si O O O O Si O O O Si O O O Si O O Si O Si O Si O O O Si O Si Si O Si Si O O O O Si O O O O O Si O O O O O Si Si Si Si O O O O O O O O Si O O Si Si Si O O Si O Si O Hf O O O Hf Hf Hf O O O Hf Hf O O O Hf Hf O O Hf O O O O Hf O O Hf Hf Hf O O O O O O Hf O Hf O O O O O Hf O Hf Hf O Hf O Hf O O O O O O Hf O Hf O O O O O Hf Hf O O O O Ca La O O O Ca O La O", "tags": "101011110110010110111010100010111101110000100001001010100100000101101100222222211122122112121111122112221122211121212121212121212211221212111211111111111", "positions_angstrom": [[7.72, 2.43, 13.95], [9.276, 6.598, 8.855], [1.405, 10.395, 10.47], [2.996, 5.014, 5.138], [8.506, 3.452, 10.174], [9.63, 8.5, 11.832], [0.763, 7.149, 15.391], [0.275, 0.787, 12.722], [1.563, 6.036, 6.869], [0.248, 4.872, 10.898], [1.044, 1.208, 14.125], [9.256, 2.443, 7.422], [2.486, 1.594, 8.862], [6.032, 0.659, 13.449], [8.118, 1.306, 7.311], [9.477, 1.027, 10.361], [3.031, 7.063, 10.57], [5.619, 5.34, 8.409], [3.916, 0.552, 11.168], [2.935, 0.411, 9.945], [0.939, 5.59, 14.819], [3.418, 9.474, 7.392], [3.671, 5.062, 12.147], [8.483, 7.932, 8.336], [5.508, 3.251, 12.69], [4.455, 5.193, 5.841], [5.246, 6.572, 5.478], [1.819, 4.564, 6.205], [6.562, 2.062, 12.838], [4.248, 5.209, 7.498], [4.902, 4.693, 13.088], [1.25, 3.821, 10.162], [0.136, 8.0, 14.157], [2.69, 4.453, 9.918], [0.328, 7.123, 8.801], [8.157, 7.165, 13.714], [0.407, 1.038, 11.152], [5.135, 5.378, 9.94], [0.644, 3.569, 8.709], [4.739, 2.2, 7.555], [10.146, 8.079, 6.427], [4.772, 8.794, 6.816], [9.248, 8.397, 13.357], [6.522, 4.073, 7.89], [7.016, 1.912, 6.277], [3.622, 9.763, 8.994], [6.17, 6.789, 7.936], [7.06, 1.568, 11.333], [5.922, 2.996, 6.799], [5.887, 7.631, 6.563], [8.1, 1.873, 10.119], [8.675, 8.676, 6.911], [1.744, 2.689, 14.07], [8.685, 10.321, 6.96], [1.176, 2.452, 11.005], [0.257, 4.085, 6.102], [2.465, 3.141, 6.726], [10.06, 6.981, 16.503], [2.119, 8.528, 7.245], [7.323, 1.287, 8.726], [10.026, 3.853, 7.556], [3.101, 0.407, 6.659], [5.366, 3.873, 5.539], [6.538, 6.947, 13.957], [0.922, 7.451, 7.308], [9.111, 4.738, 11.044], [8.754, 4.612, 12.567], [9.201, 5.213, 7.956], [3.622, 5.6, 10.608], [8.659, 6.128, 10.269], [3.167, 1.871, 7.407], [7.318, 8.254, 6.073], [9.153, 1.924, 21.125], [7.798, 8.928, 22.586], [2.547, 5.423, 22.596], [7.797, 5.423, 22.587], [9.166, 5.422, 21.118], [6.496, 3.671, 22.224], [9.165, 8.925, 21.117], [4.735, 7.215, 17.073], [4.289, 4.672, 14.601], [5.968, 0.531, 16.027], [1.251, 7.173, 22.225], [6.502, 7.174, 22.217], [1.271, 5.832, 18.589], [7.739, 0.188, 20.635], [5.348, 1.926, 22.653], [2.326, -0.166, 18.598], [5.786, 7.416, 18.769], [2.489, 3.666, 20.644], [5.645, 8.274, 13.775], [1.243, 0.176, 22.232], [2.14, 7.784, 15.976], [2.983, 5.437, 16.765], [3.619, 0.15, 17.138], [3.743, 3.247, 16.732], [2.291, 4.122, 15.302], [0.095, 1.924, 22.655], [5.018, 3.671, 20.84], [2.562, 3.933, 18.397], [-0.367, 2.032, 17.119], [3.913, 5.424, 21.123], [-0.23, 3.671, 20.842], [5.358, 5.429, 22.645], [9.052, 5.466, 19.01], [9.023, 2.054, 18.943], [2.502, 7.176, 20.641], [5.017, 0.178, 20.841], [3.901, 1.925, 21.132], [10.279, 1.422, 15.159], [5.007, 1.74, 17.39], [3.9, 5.432, 19.008], [5.359, 8.922, 22.647], [3.93, 8.626, 19.047], [5.028, 7.175, 20.829], [6.503, 1.686, 18.685], [6.496, 0.176, 22.224], [1.169, 3.451, 16.917], [3.913, 8.925, 21.125], [7.716, 0.663, 14.989], [2.539, 1.927, 22.613], [2.752, 7.116, 18.011], [7.74, 3.665, 20.636], [7.637, 3.752, 18.42], [0.106, 5.427, 22.649], [8.603, 0.564, 16.798], [2.547, 8.927, 22.597], [3.59, 2.059, 18.989], [-0.231, 0.178, 20.842], [2.488, 0.187, 20.646], [5.116, 5.172, 16.586], [6.5, 5.596, 18.225], [1.244, 3.671, 22.232], [7.79, 1.926, 22.604], [1.337, 8.569, 18.404], [-0.22, 7.174, 20.832], [6.207, 3.473, 16.931], [7.753, 7.176, 20.631], [7.835, 0.043, 18.567], [-0.356, 7.09, 18.503], [9.157, 8.915, 19.018], [0.105, 8.921, 22.648], [2.171, 0.108, 14.465], [6.599, 9.066, 18.263], [1.096, 8.039, 10.956], [4.001, 9.517, 15.21], [0.936, 1.034, 18.173], [8.484, 9.67, 14.016], [6.048, 5.818, 12.88], [5.626, 9.814, 11.752], [8.856, 3.637, 16.808], [8.838, 4.857, 14.773], [6.573, 6.048, 15.342]]}, "run_times": ["melt and quench of 2 cells with the learned potential PET-MAD, 64 runs (153 atoms): 2,078 to 5,791 s each on 4 vCPUs (AMD EPYC, Intel Xeon).", "r²SCAN relaxation, 127 runs (153 atoms): 92 to 796 s each on 16 vCPUs (AMD EPYC, Intel Xeon).", "HSE06 single point, 4 runs (153 atoms): 467 to 1,190 s each on 16 vCPUs (AMD EPYC, Intel Xeon)."]}